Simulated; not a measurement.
{"formula": "CeNi2Al3", "space_group": "P6/mmm", "property": "relaxed structure and ground state", "method": {"name": "vdW-DF3-opt2", "program": "VASP 6.6.1", "in_general": "The crystal is relaxed with density functional theory in VASP, a plane-wave PAW code, using vdW-DF3-opt2, a nonlocal van der Waals functional, with spin. DFT starts from a learned potential's guess (PET-MAD or PET-OMat) where that lies near the starting structure, and from the starting structure too where the guess goes far. A few collinear magnetic orders are tried wherever a moment survives, and the relaxation keeps the starting symmetry unless such an order lowers it. All this is at 0 K, for perfectly ordered crystals, without zero-point energy, spin–orbit coupling or a Hubbard U. VASP gives the energies, forces and stresses, and our own optimiser moves the atoms and the cell, with the stress corrected for the finite cutoff."}, "notes": ["Ce's 4f electrons are in the valence. Functionals often place such levels poorly, and we haven't tested vdW-DF3-opt2 on them."], "structure": {"cell": {"a": 5.264, "c": 4.018}, "sites": [["Ce", "1a", 0, 0, 0], ["Ni", "2c", "1/3", "2/3", 0], ["Al", "3g", 0.5, 0, 0.5]], "relaxed_in": "vdW-DF3-opt2", "starting_structure": "a calculated one from the Materials Project", "before_relaxation": {"space_group": "P6/mmm", "cell": {"a": 5.25, "c": 4.016}, "sites": [["Ce", "1a", 0, 0, 0], ["Ni", "2c", "1/3", "2/3", 0], ["Al", "3g", 0.5, 0, 0.5]]}}, "values": {"volume_Å3_per_atom": 16.07, "density_g_per_cm3": 5.83, "formation_energy_eV_per_atom": -0.602, "band_gap_eV": 0.0, "magnetic_order": "none"}, "notes_on_the_results": {"notes": ["Relaxed CeNi₂Al₃: space group P6/mmm, 6 atoms in the primitive cell, 16.07 Å³ per atom, 5.83 g/cm³", "Neighbours: Ce has 6 Ni at 3.04 Å and 12 Al at 3.31 Å. Ni has 6 Al at 2.52 Å, 3 Ce at 3.04 Å and 3 Ni at 3.04 Å. Al has 4 Ni at 2.52 Å, 4 Al at 2.63 Å and 4 Ce at 3.31 Å [icosahedron].", "Formation energy: −0.602 eV per atom, from fcc Ce (space group Fm-3m), ferromagnetic fcc Ni (space group Fm-3m) and fcc Al (space group Fm-3m).", "Magnetism: no moments. No lower state came from starting with parallel or opposed spins.", "Band gap (vdW-DF3-opt2): none, so it is a metal. The density of states at the Fermi level, averaged over about 0.1 eV, is 0.89 per eV per atom."]}, "run_times": {"this_calculation": ["VASP, vdW-DF3-opt2 single point, 14 runs: from 80 s (6 atoms, 288 k-points, spin-polarised, light settings) to 7.7 min (12 atoms, 144 k-points, spin-polarised, light settings) on 16 vCPUs, summing to 48 min.", "The learned potential PET-OMat, finite-difference Hessian to precondition DFT's relaxation, 4 runs: from 9 s to 12 s (both of those: 6 atoms) on 4 vCPUs (Intel Xeon), summing to 41 s.", "VASP, vdW-DF3-opt2 relaxation, 4 runs: from 3.5 min (6 atoms, 288 k-points, 4 steps) to 75 min (12 atoms, 96 k-points, spin-polarised, 6 steps) on 16 vCPUs (AMD EPYC), summing to 1.8 h.", "VASP, vdW-DF3-opt2 single point with band energies (6 atoms, 640 k-points, bands at 116 k-points): 4.3 min on 16 vCPUs (AMD EPYC).", "Together these used 43 vCPU-hours."]}}